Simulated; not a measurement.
{"material": "amorphous Ca₇₀Ti₃₀", "nominal_atomic_percent": {"Ca": 70.0, "Ti": 30.0}, "how_its_cells_were_made": "The learned potential PET-MAD-S 1.6 cooled 6 melts of about 100 atoms (starting temperature 1400 to 1700 K) at 15 to 19 K/ps, with its pressure corrected to DFT's, to 45% of their starting temperature, and then to 300 K in a few ps. VASP, in r²SCAN at one k-point, without spin, then relaxed each glass's atoms and volume at 0 K. So fast a quench leaves more disorder than a real glass has, and the composition may really crystallise or unmix.", "caution": "Some of these results are doubtful; see the notes after them.", "cell": "Number 1 of 6. One cell's values scatter about the glass's.", "atoms_in_the_cell": {"Ca": 70, "Ti": 30}, "structure": {"method": "A learned potential's quench, relaxed in r²SCAN by VASP.", "cubic_cell_side_angstrom": 15.255, "positions_angstrom": {"Ca": [[14.83, 11.0, 13.65], [6.0, 1.39, 14.56], [12.9, 5.75, 8.8], [8.3, 11.28, 10.67], [2.87, 14.13, 13.47], [11.33, 1.43, 14.6], [8.54, 0.13, 1.97], [13.42, 3.6, 5.56], [9.97, 12.06, 7.32], [9.89, 7.6, 0.93], [6.88, 12.2, 4.77], [0.34, 6.78, 6.0], [2.54, 13.47, 7.03], [8.81, 11.51, 1.35], [6.28, 14.68, 11.65], [13.47, 14.17, 12.29], [3.65, 6.68, 2.94], [3.11, 3.73, 15.05], [5.82, 3.14, 2.62], [0.59, 13.24, 1.24], [6.99, 3.72, 6.22], [0.4, 0.32, 9.59], [3.25, 11.46, 4.01], [2.51, 0.94, 2.3], [14.79, 12.72, 4.61], [0.88, 1.05, 5.78], [0.61, 9.0, 3.06], [12.49, 4.28, 0.96], [6.02, 11.12, 13.53], [4.96, 0.4, 5.23], [10.16, 14.67, 9.96], [9.17, 13.79, 13.62], [8.72, 0.17, 6.05], [10.48, 2.69, 8.05], [7.5, 6.31, 3.55], [8.11, 7.91, 12.76], [12.67, 15.14, 7.0], [10.24, 5.91, 6.2], [10.39, 8.65, 8.69], [5.65, 6.32, 15.09], [0.84, 3.85, 8.61], [11.15, 5.39, 12.92], [14.79, 12.19, 8.33], [12.52, 6.8, 3.58], [0.52, 4.61, 2.37], [12.31, 11.34, 10.36], [5.87, 9.41, 1.94], [10.13, 3.05, 3.72], [5.19, 13.47, 1.35], [13.52, 0.91, 2.83], [6.04, 4.38, 11.91], [12.83, 2.51, 11.02], [12.51, 10.33, 2.13], [12.9, 9.78, 5.96], [3.1, 3.78, 5.17], [10.95, 10.35, 13.71], [6.06, 13.35, 8.26], [15.18, 1.44, 14.52], [12.25, 13.44, 0.5], [13.17, 8.09, 11.52], [13.97, 7.58, 15.2], [2.68, 10.32, 0.2], [11.01, 13.24, 4.0], [8.9, 5.41, 9.81], [8.62, 4.03, 0.17], [6.55, 1.82, 9.13], [3.09, 2.32, 11.38], [0.16, 4.92, 12.78], [9.23, 9.35, 4.68], [9.04, 2.23, 11.99]], "Ti": [[1.25, 8.09, 12.83], [1.45, 12.61, 11.05], [4.2, 12.53, 10.78], [4.22, 10.65, 7.15], [7.41, 7.42, 7.03], [5.78, 9.02, 5.53], [3.16, 6.02, 7.55], [4.86, 8.1, 8.24], [3.29, 8.43, 5.73], [0.6, 7.05, 10.15], [5.79, 5.63, 8.67], [5.22, 6.4, 5.96], [1.26, 10.09, 6.51], [3.26, 6.16, 12.65], [14.6, 8.86, 8.5], [3.33, 14.53, 9.92], [2.55, 11.0, 9.21], [2.0, 8.38, 8.26], [5.19, 10.05, 10.1], [5.34, 7.4, 11.07], [3.4, 5.54, 10.1], [2.92, 8.24, 10.75], [7.24, 8.2, 9.54], [3.0, 10.65, 11.97], [0.57, 9.83, 10.68], [2.16, 6.99, 14.98], [6.9, 10.05, 7.72], [3.43, 1.29, 8.2], [3.95, 8.45, 13.37], [4.03, 3.56, 8.26]]}}, "density": {"method": "The volume that VASP's r²SCAN gave after the learned potential's quench.", "known_error": "Against 31 measured amorphous metals it was 3% high on average, and its root-mean-square error in a change was 9%.", "g_per_cm3": 1.98}, "resistivity": {"method": "Calculated by the Kubo–Greenwood formula, in r²SCAN without spin, by our plane-wave PAW DFT code, at 500 eV on a shifted 3×3×3 mesh. The formula's delta function is broadened to a half-width of 0.1 eV at 1/e of its height. The conductivity is averaged over the axes. The structure is VASP's relaxed one, with no thermal motion, so the temperature enters only by the Fermi function. Spin–orbit coupling, localisation beyond the cell, and a real sample's impurities, voids and surfaces are left out.", "known_error": "It narrowly missed our bar on 93 measured amorphous metals with under 40% of Mn, Fe and Co. It was about 10% low on average, and the root-mean-square error of the logarithm was 26% (32% among films), against 53% for one constant. By a split made afterwards, the 71 that are based on transition metals give 21% against 28%, with 83% of clearly different pairs in the right order, where our bar is 85%. All ten that measure over 300 µΩ cm came out at 0.4 to 0.7 of that. Only one of the 93 held nitrogen, and none was a boride or phosphide of an early transition metal.", "cautions": ["Some of these results are doubtful; see the notes after them."], "at_300_k_microohm_cm": 122.0, "at_other_broadenings_microohm_cm": {"0.05 eV": 118.0, "0.2 eV": 133.0, "0.4 eV": 162.0}, "notes_on_the_results": {"cautions": ["In this cell, the program found no broadening at which the conductivity is level at 300 K.", "Among the checked alloys that were calculated at 100 to 200 µΩ cm, one constant did as well as this method (22%), so a small difference from another such alloy may not be real."]}}, "density_of_states": {"method": "Our sums over the same levels, in r²SCAN without spin, by our plane-wave PAW DFT code, each broadened by exp(−x²/s²) with s = 0.15 eV, and counting both spins.", "known_error": "It wasn't checked against measurements. A measured Sommerfeld coefficient is larger than the bare one, by the electrons' coupling to vibrations and spins.", "at_the_fermi_level_per_ev_and_atom": 1.2}, "notes_on_the_results": {"caution": ["Some or all of this alloy's cells have partly unmixed, into domains about as wide as a cell. So the values can depend on the cell's size, and needn't be a uniform glass's."]}, "run_times": ["r²SCAN ground state and Kubo–Greenwood sums in our DFT code (100 atoms): 659 s on 16 vCPUs (AMD EPYC)."]}